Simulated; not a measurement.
{"formula": "C15H19ClO3", "space_group": "P-1", "property": "electric field gradients and quadrupole couplings", "method": {"name": "r²SCAN+rVV10", "program": "dft", "known_error": "In our tests on 74 crystals, 83 quadrupole couplings of various elements lay typically 10% from the measured ones, and within 25% four times in five, though small ones can be far off."}, "notes": ["The gradients are for atoms at rest. Vzz is the tensor's principal value of largest size. A coupling is the size of eQVzz/h, for the isotope's tabulated quadrupole moment Q (Stone, IAEA, INDC(NDS)-0833, 2021). A site's number counts its element's sites in the structure's order.", "Our tests had no ²H. Where water or a CH₃, NH₃ or NH₄ group turns, a measured coupling is an average, and can be far smaller.", "The remaining notes are on the crystal's structure and ground state.", "In a crystal of molecules, the gap in r²SCAN+rVV10 was typically 35 to 45% narrower than by G₀W₀ in our tests."], "caution": "Some of these results are doubtful; see the notes after them.", "structure": {"cell": {"a": 8.392, "b": 9.09, "c": 10.428, "alpha": 71.42, "beta": 75.01, "gamma": 73.03}, "sites": [["C", "2i", 0.0122, 0.2132, 0.2745], ["C", "2i", 0.0184, 0.2589, 0.1329], ["C", "2i", 0.1136, 0.6248, 0.92], ["C", "2i", 0.1048, 0.0979, 0.834], ["C", "2i", 0.122, 0.7173, 0.6376], ["C", "2i", 0.1963, 0.2583, 0.5974], ["C", "2i", 0.25, 0.5511, 0.8343], ["C", "2i", 0.252, 0.5988, 0.6927], ["C", "2i", 0.2558, 0.1351, 0.7235], ["C", "2i", 0.3487, 0.5551, 0.2732], ["C", "2i", 0.382, 0.4217, 0.9014], ["C", "2i", 0.3737, -0.0154, 0.6903], ["C", "2i", 0.3679, 0.8085, 0.0889], ["C", "2i", 0.4752, 0.266, 0.7219], ["C", "2i", 0.466, 0.6665, 0.1861], ["H", "2i", 0.0224, 0.2068, 0.8584], ["H", "2i", 0.0322, 0.0434, 0.7969], ["H", "2i", 0.1123, 0.586, 1.0297], ["H", "2i", 0.1256, 0.2045, 0.0663], ["H", "2i", 0.1094, 0.2141, 0.5651], ["H", "2i", 0.1284, 0.3713, 0.6218], ["H", "2i", 0.1279, 0.7566, 0.5274], ["H", "2i", 0.1454, 0.015, 0.9275], ["H", "2i", 0.2362, 0.623, 0.327], ["H", "2i", 0.301, 0.2781, 0.5122], ["H", "2i", 0.2636, 0.8767, 0.1488], ["H", "2i", 0.3045, 0.9275, 0.652], ["H", "2i", 0.3107, 0.505, 0.2068], ["H", "2i", 0.3547, 0.5474, 0.6213], ["H", "2i", 0.3172, 0.7642, 0.0258], ["H", "2i", 0.4094, 0.4574, 0.3501], ["H", "2i", 0.4189, 0.9002, 0.7817], ["H", "2i", 0.4821, 0.012, 0.6113], ["H", "2i", 0.4496, 0.8862, 0.0204], ["O", "2i", 0.3414, 0.2049, 0.7906], ["O", "2i", 0.3702, 0.3855, 0.0259], ["O", "2i", 0.4552, 0.735, 0.3953], ["Cl", "2i", 0.1738, 0.0627, 0.3418]], "relaxed_in": "r²SCAN+rVV10", "starting_structure": "a measured one from the Crystallography Open Database"}, "values": {"sites": {"C1": {"Vzz_1e21_V_per_m2": -3.76, "asymmetry": 0.45}, "C2": {"Vzz_1e21_V_per_m2": 2.55, "asymmetry": 0.29}, "C3": {"Vzz_1e21_V_per_m2": 3.43, "asymmetry": 0.04}, "C4": {"Vzz_1e21_V_per_m2": 0.57, "asymmetry": 0.18}, "C5": {"Vzz_1e21_V_per_m2": 2.56, "asymmetry": 0.26}, "C6": {"Vzz_1e21_V_per_m2": 0.82, "asymmetry": 0.53}, "C7": {"Vzz_1e21_V_per_m2": 2.2, "asymmetry": 0.41}, "C8": {"Vzz_1e21_V_per_m2": 3.38, "asymmetry": 0.04}, "C9": {"Vzz_1e21_V_per_m2": 5.15, "asymmetry": 0.02}, "C10": {"Vzz_1e21_V_per_m2": 1.34, "asymmetry": 0.31}, "C11": {"Vzz_1e21_V_per_m2": 4.77, "asymmetry": 0.06}, "C12": {"Vzz_1e21_V_per_m2": 0.9, "asymmetry": 0.34}, "C13": {"Vzz_1e21_V_per_m2": 1.19, "asymmetry": 0.09}, "C14": {"Vzz_1e21_V_per_m2": -3.53, "asymmetry": 1.0}, "C15": {"Vzz_1e21_V_per_m2": -0.61, "asymmetry": 1.0}, "H1": {"Vzz_1e21_V_per_m2": 2.82, "asymmetry": 0.03, "isotope": "2H", "quadrupole_coupling_size_MHz": 0.195, "highest_NQR_line_MHz": 0.147}, "H2": {"Vzz_1e21_V_per_m2": 2.83, "asymmetry": 0.04, "isotope": "2H", "quadrupole_coupling_size_MHz": 0.195, "highest_NQR_line_MHz": 0.148}, "H3": {"Vzz_1e21_V_per_m2": 2.86, "asymmetry": 0.03, "isotope": "2H", "quadrupole_coupling_size_MHz": 0.198, "highest_NQR_line_MHz": 0.15}, "H4": {"Vzz_1e21_V_per_m2": 2.86, "asymmetry": 0.07, "isotope": "2H", "quadrupole_coupling_size_MHz": 0.198, "highest_NQR_line_MHz": 0.152}, "H5": {"Vzz_1e21_V_per_m2": 2.83, "asymmetry": 0.04, "isotope": "2H", "quadrupole_coupling_size_MHz": 0.195, "highest_NQR_line_MHz": 0.148}, "H6": {"Vzz_1e21_V_per_m2": 2.78, "asymmetry": 0.03, "isotope": "2H", "quadrupole_coupling_size_MHz": 0.192, "highest_NQR_line_MHz": 0.146}, "H7": {"Vzz_1e21_V_per_m2": 2.9, "asymmetry": 0.06, "isotope": "2H", "quadrupole_coupling_size_MHz": 0.2, "highest_NQR_line_MHz": 0.153}, "H8": {"Vzz_1e21_V_per_m2": 2.82, "asymmetry": 0.03, "isotope": "2H", "quadrupole_coupling_size_MHz": 0.195, "highest_NQR_line_MHz": 0.147}, "H9": {"Vzz_1e21_V_per_m2": 2.82, "asymmetry": 0.04, "isotope": "2H", "quadrupole_coupling_size_MHz": 0.195, "highest_NQR_line_MHz": 0.148}, "H10": {"Vzz_1e21_V_per_m2": 2.85, "asymmetry": 0.03, "isotope": "2H", "quadrupole_coupling_size_MHz": 0.197, "highest_NQR_line_MHz": 0.149}, "H11": {"Vzz_1e21_V_per_m2": 2.81, "asymmetry": 0.04, "isotope": "2H", "quadrupole_coupling_size_MHz": 0.194, "highest_NQR_line_MHz": 0.147}, "H12": {"Vzz_1e21_V_per_m2": 2.78, "asymmetry": 0.03, "isotope": "2H", "quadrupole_coupling_size_MHz": 0.192, "highest_NQR_line_MHz": 0.146}, "H13": {"Vzz_1e21_V_per_m2": 2.71, "asymmetry": 0.03, "isotope": "2H", "quadrupole_coupling_size_MHz": 0.187, "highest_NQR_line_MHz": 0.142}, "H14": {"Vzz_1e21_V_per_m2": 2.84, "asymmetry": 0.06, "isotope": "2H", "quadrupole_coupling_size_MHz": 0.196, "highest_NQR_line_MHz": 0.15}, "H15": {"Vzz_1e21_V_per_m2": 2.8, "asymmetry": 0.04, "isotope": "2H", "quadrupole_coupling_size_MHz": 0.193, "highest_NQR_line_MHz": 0.147}, "H16": {"Vzz_1e21_V_per_m2": 2.83, "asymmetry": 0.06, "isotope": "2H", "quadrupole_coupling_size_MHz": 0.195, "highest_NQR_line_MHz": 0.149}, "H17": {"Vzz_1e21_V_per_m2": 2.77, "asymmetry": 0.03, "isotope": "2H", "quadrupole_coupling_size_MHz": 0.191, "highest_NQR_line_MHz": 0.145}, "H18": {"Vzz_1e21_V_per_m2": 2.83, "asymmetry": 0.02, "isotope": "2H", "quadrupole_coupling_size_MHz": 0.196, "highest_NQR_line_MHz": 0.148}, "H19": {"Vzz_1e21_V_per_m2": 2.82, "asymmetry": 0.04, "isotope": "2H", "quadrupole_coupling_size_MHz": 0.195, "highest_NQR_line_MHz": 0.148}, "O1": {"Vzz_1e21_V_per_m2": 15.1, "asymmetry": 0.29, "isotope": "17O", "quadrupole_coupling_size_MHz": 9.35, "highest_NQR_line_MHz": 2.76}, "O2": {"Vzz_1e21_V_per_m2": -18.1, "asymmetry": 0.32, "isotope": "17O", "quadrupole_coupling_size_MHz": 11.2, "highest_NQR_line_MHz": 3.29}, "O3": {"Vzz_1e21_V_per_m2": -14.9, "asymmetry": 0.01, "isotope": "17O", "quadrupole_coupling_size_MHz": 9.22, "highest_NQR_line_MHz": 2.77}, "Cl": {"Vzz_1e21_V_per_m2": 34.5, "asymmetry": 0.16, "Vzz_axis": "towards a neighbouring C", "isotope": "35Cl", "quadrupole_coupling_size_MHz": 68.2, "highest_NQR_line_MHz": 34.3}}}, "ground_state": {"method": "r²SCAN+rVV10", "program": "dft", "energy_above_hull_meV_per_atom": 155, "magnetic_order": "none"}, "notes_on_the_results": {"notes": ["By Löwdin's projections, Cl's p orbital along the axis of Vzz holds 1.27 electrons, and the two across it 1.93 each on average. These counts move charge from anions to cations, so they compare only between sites with like neighbours, and to about 0.03 electron. In our tests such counts followed large changes of a gradient, but not always those of about 10%.", "Where the asymmetry is near 1, Vzz's sign and axis say little.", "The remaining notes are on the crystal's structure and ground state.", "Its volume ends 10% smaller than in the measured structure from which it began. The calculation leaves out thermal and zero-point expansion."]}, "run_times": {"this_property": ["r²SCAN+rVV10 single point with electric field gradients (76 atoms, 60 k-points): 31 s on 16 vCPUs (AMD EPYC).", "r²SCAN+rVV10 single point (76 atoms, 60 k-points): 47 s on 16 vCPUs (AMD EPYC).", "Together these used 21 vCPU-minutes."]}}